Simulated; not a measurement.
{"formula": "K4CaCe3S8", "space_group": "R-3m", "property": "orbital make-up of the electronic states", "method": {"name": "r²SCAN+rVV10, with Löwdin's projections of the states", "program": "our DFT code", "known_error": "In our tests on 61 crystals, our DFT code and VASP agreed within 0.05 eV on a centre and 1 point on a share nine times in ten, but another choice of orbitals often changes a share by 10 to 60% of itself, and typically moves a centre by 0.1 eV, or by 0.3 for an early metal's d and 0.7 for a metal's p."}, "notes": ["Our DFT code projects the states on free atoms' orbitals, made orthogonal by Löwdin's method, and our own script averages over energy, so counts and shares are approximate.", "A shell's centre is the mean energy of the middle 80% of its filled states, over all its element's atoms, and its marks are the means around their 10% and 90% points. Its count includes its share of the bonds, so a formally empty shell has one too.", "Energies are from the Fermi level, and states are counted down to −12 eV, or −17 for K 3p, Ce 5d and S 3p. A shell may have gaps between its marks, so its centre is a mean and needn't be a level. Weight in a distant band can pull a mark far out, and the centre too.", "Densities of states are of both spins, and are converged to about 5%, except beside narrow peaks and in dips. Those at the Fermi level are averaged over about 0.1 eV, so beside a steep edge they take in its tail.", "The empty d shell of K isn't projected on, though those of Ca, Sr and Ba are. So the other atoms' figures take in part of that weight, and can read up to about a fifth higher than they would beside one of those three.", "The rest of the states lies in shells that aren't named, such as most elements' outer s, or in no orbital, as between the atoms. Most metals' empty p shells aren't projected on, so their neighbours' counts and shares take in part of that weight.", "The empty d shell of Ca is projected on for the shares, and not for the counts.", "The d shells of Ca and Ce are wide enough to take in part of the neighbours' states, so their weight in the filled states and at the Fermi level can be too high.", "These states are calculated without spin–orbit coupling, which would split Ce 4f.", "The remaining notes are on the crystal's structure and ground state.", "r²SCAN leaves the 4f electron of trivalent Ce at the Fermi level, which can make an insulator a metal. A partly filled 4f shell has several states in r²SCAN, and a calculation can end in one that is up to 0.1 eV per atom above the lowest.", "r²SCAN+rVV10 can give a metal moments that are too large, or that the real one lacks, and can choose the wrong order."], "caution": "The crystal's structure or ground state is in some doubt; see the notes after the results.", "values": {"filled_shells": {"K 3p": {"electrons_per_atom": 6.0, "centre_eV": -13.89, "lower_mark_eV": -14.1, "upper_mark_eV": -13.5}, "Ce 5d": {"electrons_per_atom": 1.9, "centre_eV": null, "lower_mark_eV": null, "upper_mark_eV": -2.3}, "Ce 4f": {"electrons_per_atom": 1.1, "centre_eV": -0.74, "lower_mark_eV": -2.3, "upper_mark_eV": 0.0}, "S 3p": {"electrons_per_atom": 4.9, "centre_eV": -2.48, "lower_mark_eV": -3.4, "upper_mark_eV": -1.7}}, "states_at_the_fermi_level_per_eV_per_atom": 0.88, "mean_states_per_eV_per_atom_in_ranges_from_the_fermi_level": {"−1.5 to 0 eV": 0.087, "−0.3 to 0 eV": 0.43, "0 to 0.3 eV": 0.2, "0 to 1.5 eV": 1.41}, "shares_at_the_fermi_level_percent": {"Ce 4f": 95, "S 3p": 3, "Ce 5d": 1, "the rest": 1}, "states_at_the_fermi_level_per_eV_per_atom_of_its_element": {"Ca 3d": 0.022, "Ce 5d": 0.045, "Ce 4f": 4.45, "S 3p": 0.057}}, "structure": {"cell": {"a": 8.315, "c": 21.725}, "sites": [["K", "3a", 0, 0, 0], ["K", "9e", 0.5, 0, 0], ["Ca", "3b", 0, 0, 0.5], ["Ce", "9d", 0.5, 0, 0.5], ["S", "6c", 0, 0, 0.2365], ["S", "18h", 0.1637, 0.8363, 0.0978]], "relaxed_in": "r²SCAN+rVV10", "starting_structure": "a calculated one from the Alexandria database"}, "ground_state": {"method": "r²SCAN+rVV10", "program": "our DFT code", "energy_above_hull_meV_per_atom": 0, "magnetic_order": "ferromagnetic", "kind_of_order_is_decided_in_this_method": false}, "notes_on_the_results": {"notes": ["Part of Ce 5d lies far down, among the s bands, which pull its lower mark down to −12.1 eV, and can pull its centre too, which comes out at −3.97 eV, so neither is given as a value.", "Within 1.5 eV of the Fermi level the density of states, per eV and atom and averaged over about 0.1 eV, is highest (4.31) at +1.30 eV. Unaveraged, it is under 0.002, as in a gap or a very light band, from about −1.43 to −0.12 eV.", "The remaining notes are on the crystal's structure and ground state.", "The magnetic order is undecided, since the lowest states are too close to rank with confidence.", "The ground state's Fermi level lies less than 0.1 eV above a gap of about 1.3 eV, with 2 electrons between them for every 16 atoms, and less than 0.1 eV below a gap of about 0.7 eV, with 1 hole between them for every 16 atoms."]}, "run_times": {"this_property": ["Our DFT code, r²SCAN+rVV10 single point with density of states, 2 runs (16 atoms, 5×5×5 k-mesh, 10×10×10 k-mesh for the density of states, spin-polarised): 54 to 57 s each on 16 vCPUs (AMD EPYC).", "Of these, the runs added for the analysis of the shells (methods run: r²SCAN+rVV10) used 15 vCPU-minutes.", "Of these, the runs added for the analysis of the Fermi level (methods run: r²SCAN+rVV10) used 14 vCPU-minutes.", "A calculation may also rest on runs that weren't added for it."]}}